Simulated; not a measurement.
{"formula": "YbFe4P12", "space_group": "Im-3", "property": "relaxed structure and formation energy", "method": {"name": "r²SCAN", "program": "dft", "known_error": "On magnetic metals in our tests, it missed measured formation enthalpies by 0.08 eV per atom and volumes by 2% on average."}, "notes": ["A learned potential took the relaxation's first steps, and DFT finished it. No distortion of lower symmetry was looked for, except any that an order of spins or orbitals brings, so the crystal may be unstable against one.", "The values with spin–orbit coupling rest on a further run, with no atom moved and the spins started along c. All the others leave it out.", "The hull is built from a list of measured and predicted phases of these elements, in the same method. Most of those were relaxed by a learned potential and then loosely by DFT, which in a few left the potential's cell as it was.", "In our tests the cohesive energies of 22 transition metals missed by 0.4 eV per atom on average, and a compound carries its elements' errors in proportion.", "The states at the Fermi level are averaged over about 0.1 eV.", "Our list of phases has no other structure of this formula, so none was compared.", "r²SCAN binds trivalent Yb too weakly, by about 0.6 eV for each Yb atom beyond its usual error, and divalent YbCl₂ by 0.4, in our tests against measurement. It also puts Yb's filled 4f levels too high, which narrows the gap of a compound of divalent Yb or closes it. r²SCAN puts the magnetic metals Cr, Fe and Co too low in energy beside many of their compounds, so one that has been made can seem unstable, most of all where that element is among its competing phases. In our tests, the formation energies of CoSb, Co₂P, Zr₂Co, HfCo₂, FeGe, FeSi and Cr₃Si lay about 0.1 to 0.2 eV per atom above measured ones, but those of Pt's alloys with Cr or Fe (CrPt₃, FePt, FePt₃ and Fe₃Pt) lay about as far below."], "caution": "Some of these results are doubtful; see the notes after them.", "structure": {"cell": {"a": 7.761}, "sites": [["Yb", "2a", 0, 0, 0], ["Fe", "8c", 0.25, 0.25, 0.25], ["P", "24g", 0, 0.149, 0.3518]], "relaxed_in": "r²SCAN", "before_relaxation": {"source": "a calculated one from the Materials Project", "space_group": "Im-3", "cell": {"a": 7.781}, "sites": [["Yb", "2a", 0, 0, 0], ["Fe", "8c", 0.25, 0.25, 0.25], ["P", "24g", 0, 0.1503, 0.3534]]}}, "values": {"formation_energy_eV_per_atom": -0.513, "energy_above_hull_meV_per_atom": 3, "cohesive_energy_eV_per_atom": 4.12, "band_gap_eV": 0.0, "states_at_fermi_level_per_eV_per_atom": 0.32, "unenhanced_sommerfeld_coefficient_mJ_per_K2_per_mol_of_atoms": 0.76, "density_g_per_cm3": 5.46, "volume_Å3_per_atom": 13.75, "magnetic_order": "ferromagnetic", "kind_of_order_is_decided_in_this_method": true, "net_moment_μB_per_formula_unit": 1.62, "formation_energy_with_spin_orbit_eV_per_atom": -0.515, "band_gap_with_spin_orbit_eV": 0.0, "states_at_fermi_level_with_spin_orbit_per_eV_per_atom": 0.37, "dimensions_of_bonding": 3, "is_polar": false, "nearest_neighbours_Å": {"Fe–P": 2.24, "Yb–P": 2.97}, "neighbours": {"Yb": "12 P at 2.97 Å [distorted YbP₁₂ icosahedron]", "Fe": "6 P at 2.24 Å [FeP₆ octahedron, angles 83 to 97°]", "P": "2 Fe at 2.24 Å, 2 P at 2.30 and 2.31 Å and 1 Yb at 2.97 Å"}, "shortest_distances_of_other_pairs_Å": {"Yb–Fe": 3.36, "Fe–Fe": 3.88}, "lowest_mixture_of_other_formulas": [{"formula": "FeP2", "space_group": "Pnnm", "share_of_atoms": 0.441, "formation_energy_eV_per_atom": -0.433, "structure_is_from": "the Materials Project"}, {"formula": "FeP4", "space_group": "C2/c", "share_of_atoms": 0.441, "formation_energy_eV_per_atom": -0.353, "structure_is_from": "the Materials Project"}, {"formula": "YbP", "space_group": "Fm-3m", "share_of_atoms": 0.118, "formation_energy_eV_per_atom": -1.438, "structure_is_from": "the Materials Project"}], "energy_above_that_mixture_meV_per_atom": 3}, "measured": ["Measured: Sommerfeld coefficient 17.6 mJ/(K²·mol of atoms) (filled skutterudite, approximate, C/T diverging below about 8 K, specific heat).", "Measured: Sommerfeld coefficient 17.6 mJ/(K²·mol of atoms) (filled skutterudite, approximate, C/T diverges below about 8 K, specific heat).", "Measured: Sommerfeld coefficient 17.6 mJ/(K²·mol of atoms) (approximate, from C/T upturn below about 8 K, specific heat).", "Measured: band gap 0 eV (a metal, no gap)."], "notes_on_the_results": {"notes": ["Through its 12 P, Yb shares faces with 8 Fe. Through its 6 P, Fe shares faces with 2 Yb, and corners with 6 Fe (Fe–P–Fe 120°).", "The formation energy is relative to fcc Yb, ferromagnetic bcc Fe and black P (measured enthalpies usually start from red P or else from white P, which lies higher).", "The relaxed crystal is itself among the listed phases, one from the Materials Project, and the Materials Project or the COD lists a sample in its space group.", "DFT often gives a metal weak moments that the real one lacks, so this one's may not be real."]}, "run_times": {"relaxation_and_ground_state": ["r²SCAN single point, 7 runs (17 atoms): from 14 s (6×6×6 k-mesh, light settings) to 65 s (5×5×5 k-mesh, spin-polarised, light settings) on 4 vCPUs (AMD EPYC), summing to 4.8 min.", "r²SCAN single point, 8 runs (spin-polarised): from 53 s to 8.5 min (both of those: 34 atoms, 108 k-points, light settings) on 16 vCPUs (AMD EPYC), summing to 20 min.", "r²SCAN single point (34 atoms, 256 k-points, spin-polarised): 35 min on 32 vCPUs (Intel Xeon).", "r²SCAN relaxation, 2 runs (spin-polarised, 5 steps): 52 s (17 atoms, 6×6×6 k-mesh) and 17 min (34 atoms, 256 k-points) on 16 vCPUs (AMD EPYC).", "r²SCAN relaxation (34 atoms, 96 k-points, spin-polarised, 5 steps): 21 min on 32 vCPUs (AMD EPYC).", "r²SCAN relaxation, with its SCF unconverged (34 atoms, 96 k-points, spin-polarised): 7.8 min on 16 vCPUs (AMD EPYC).", "r²SCAN single point with band energies (17 atoms, 8×8×8 k-mesh, bands at 57 k-points, spin-polarised): 53 s on 16 vCPUs (AMD EPYC).", "r²SCAN single point with density of states (17 atoms, 5×5×5 k-mesh, 10×10×10 k-mesh for the density of states, spin-polarised): 26 s on 16 vCPUs (AMD EPYC).", "r²SCAN+SOC single point with density of states (17 atoms, 5×5×5 k-mesh, 10×10×10 k-mesh for the density of states): 6.5 min on 16 vCPUs (AMD EPYC).", "Together these used 44 vCPU-hours."]}}